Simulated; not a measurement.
{"formula": "Ba2Mn3O8", "space_group": "C2/m", "property": "altermagnetism and spin splitting", "method": {"name": "r²SCAN+U (U = 1.7 eV on Mn)", "program": "dft", "known_error": "Its classing of a given order agreed with a second analysis for all 137 antiferromagnets in our tests, so it is as sure as the calculated order and structure."}, "notes": ["The remaining notes are on the crystal's structure and ground state.", "In our tests on oxides, the gap in r²SCAN with a U missed measured ones by 0.5 eV on average, and was about as often too wide as too narrow.", "r²SCAN+U can choose the wrong magnetic order, or give one to a crystal that really has none."], "structure": {"cell": {"a": 12.354, "b": 5.956, "c": 5.084, "beta": 109.05}, "sites": [["Ba", "4i", 0.2795, 0, 0.8229], ["Mn", "2a", 0, 0, 0], ["Mn", "4h", 0, 0.2563, 0.5], ["O", "4i", 0.0861, 0, 0.394], ["O", "4i", 0.4056, 0, 0.5196], ["O", "8j", 0.0851, 0.2185, 0.8796]], "relaxed_in": "r²SCAN+U (U = 1.7 eV on Mn)", "starting_structure": "a calculated one from the Open Quantum Materials Database"}, "values": {"is_altermagnet": false, "largest_spin_moment_within_a_sphere_μB": 2.63}, "ground_state": {"method": "r²SCAN+U", "program": "dft", "energy_above_hull_meV_per_atom": 70, "magnetic_order": "antiferromagnetic"}, "notes_on_the_results": {"notes": ["In the calculated order, spins are opposed in all of the Mn2–Mn2 pairs at 2.90 Å and in all of the Mn1–Mn2 pairs at 2.97 Å. An element's sites are numbered as they come in the structure. The real crystal's pattern can be another.", "It isn't an altermagnet, since a translation takes one spin's atoms to the other's, which makes the two spins' bands the same at every k-point. None of the orders that were searched is one."]}}